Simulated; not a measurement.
{"formula": "YCoGa3", "space_group": "Pm-3m", "property": "electric field gradients and quadrupole couplings", "method": {"name": "r²SCAN", "program": "dft", "known_error": "In our tests on 74 crystals, none a known magnet or with a U, 83 quadrupole couplings lay typically 10% from the measured ones, but small ones can be far off, and in four salts with nearly degenerate d orbitals Fe's Mössbauer splittings were mostly 1.6 to 3 times too large."}, "notes": ["The gradients are for atoms at rest. Vzz is the tensor's principal value of largest size. A coupling is the size of eQVzz/h, for the isotope's tabulated quadrupole moment Q (Stone, IAEA, INDC(NDS)-0833, 2021). A site's number counts its element's sites in the structure's order.", "The remaining notes are on the crystal's structure and ground state.", "r²SCAN puts the magnetic metals Cr, Fe and Co too low in energy beside many of their compounds, so one that has been made can seem unstable, most of all where that element is among its competing phases.", "A non-collinear magnetic order, of which none was calculated, may be lower.", "r²SCAN can give a metal moments that are too large, or that the real one lacks, and can choose the wrong order."], "caution": "Some of these results are doubtful; see the notes after them.", "values": {"sites": {"Y": {"Vzz_1e21_V_per_m2": 7.39, "asymmetry": 0.0}, "Co": {"Vzz_1e21_V_per_m2": 3.93, "asymmetry": 0.0, "isotope": "59Co", "quadrupole_coupling_size_MHz": 39.9, "highest_NQR_line_MHz": 8.55}, "Ga1": {"Vzz_1e21_V_per_m2": 0.47, "asymmetry": 0.0, "Vzz_axis": "along ⟨100⟩ (towards a neighbouring Y)", "isotope": "69Ga", "quadrupole_coupling_size_MHz": 1.95, "highest_NQR_line_MHz": 0.976}, "Ga2": {"Vzz_1e21_V_per_m2": 7.91, "asymmetry": 0.01, "Vzz_axis": "along ⟨111⟩", "isotope": "69Ga", "quadrupole_coupling_size_MHz": 32.7, "highest_NQR_line_MHz": 16.3}}}, "structure": {"cell": {"a": 6.296}, "sites": [["Y", "3c", 0, 0.5, 0.5], ["Co", "3d", 0.5, 0, 0], ["Ga", "1b", 0.5, 0.5, 0.5], ["Ga", "8g", 0.2076, 0.2076, 0.2076]], "relaxed_in": "r²SCAN", "starting_structure": "a calculated one, made by putting other elements into a structure from the Materials Project or the Crystallography Open Database and relaxing it with the learned potential PET-OMat"}, "ground_state": {"method": "r²SCAN", "program": "dft", "energy_above_hull_meV_per_atom": 70, "magnetic_order": "ferrimagnetic"}, "notes_on_the_results": {"notes": ["At Ga1, a coarser mesh of k-points changes the gradient by 17%.", "By Löwdin's projections, Ga1's p orbital along the axis of Vzz holds 0.65 electrons, and the two across it 0.66 each on average; Ga2's p orbital along the axis of Vzz holds 0.65 electrons, and the two across it 0.81 each on average. These counts move charge from anions to cations, so they compare only between sites with like neighbours, and to about 0.03 electron. In our tests an imbalance of under 0.2 electron followed the gradient poorly.", "The structure's symmetry would allow no gradient at Ga1, but the magnetic order, or a distortion too slight to be shown, breaks that symmetry.", "At Y and Co, a coarser mesh of k-points may change the gradient by up to a quarter, or by 0.04 × 10²¹ V/m² where it is small.", "The gradients are those of the magnetic state, whose order, uneven filling of the orbitals or slight distortion can give a site a gradient or an asymmetry that the structure's symmetry forbids. Where it makes a site's atoms differ, the largest is given. Vzz runs from −2.40 to +3.93 at Co. An NQR line leaves out the hyperfine field of that order, which would split it.", "The remaining notes are on the crystal's structure and ground state.", "Another structure of this formula, one from Alexandria in space group Pnma, lies 35 meV per atom below the crystal.", "In its magnetic order, a distortion strains the crystal by up to 0.4%, which is averaged out in the structure that is given."]}, "run_times": {"this_property": ["r²SCAN single point with electric field gradients, 2 runs (15 atoms, spin-polarised): 73 s (686 k-points) and 78 s (360 k-points) on 16 vCPUs (Intel Xeon).", "r²SCAN single point (15 atoms, 360 k-points, spin-polarised): 56 s on 16 vCPUs (Intel Xeon).", "Together these used 55 vCPU-minutes."]}}